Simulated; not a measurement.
{"formula": "Sc2Co12P7", "space_group": "P-6", "property": "electric field gradients and quadrupole couplings", "method": {"name": "r²SCAN", "program": "dft", "known_error": "In our tests on 74 crystals, none a known magnet or with a U, 83 quadrupole couplings lay typically 10% from the measured ones, but small ones can be far off, and in four salts with nearly degenerate d orbitals Fe's Mössbauer splittings were mostly 1.6 to 3 times too large."}, "notes": ["The gradients are for atoms at rest. Vzz is the tensor's principal value of largest size. A coupling is the size of eQVzz/h, for the isotope's tabulated quadrupole moment Q (Stone, IAEA, INDC(NDS)-0833, 2021). A site's number counts its element's sites in the structure's order.", "The gradients are those of the magnetic state, whose order, uneven filling of the orbitals or slight distortion can give a site a gradient or an asymmetry that the structure's symmetry forbids. Where it makes a site's atoms differ, the largest is given. An NQR line leaves out the hyperfine field of that order, which would split it.", "The remaining notes are on the crystal's structure and ground state.", "r²SCAN puts the magnetic metals Cr, Fe and Co too low in energy beside many of their compounds, so one that has been made can seem unstable, most of all where that element is among its competing phases.", "r²SCAN can give a metal moments that are too large, or that the real one lacks, and can choose the wrong order."], "structure": {"cell": {"a": 8.843, "c": 3.51}, "sites": [["Sc", "1a", 0, 0, 0], ["Sc", "1d", "1/3", "2/3", 0.5], ["Co", "3j", 0.1012, 0.3949, 0], ["Co", "3j", 0.3923, 0.2153, 0], ["Co", "3k", 0.0504, 0.77, 0.5], ["Co", "3k", 0.5351, 0.102, 0.5], ["P", "1e", "2/3", "1/3", 0], ["P", "3j", 0.0802, 0.6291, 0], ["P", "3k", 0.2578, 0.0421, 0.5]], "relaxed_in": "r²SCAN", "starting_structure": "a calculated one from the Materials Project"}, "values": {"sites": {"Sc1": {"Vzz_1e21_V_per_m2": -0.31, "asymmetry": 0.0, "Vzz_axis": "along c", "isotope": "45Sc", "quadrupole_coupling_size_MHz": 1.67, "highest_NQR_line_MHz": 0.357}, "Sc2": {"Vzz_1e21_V_per_m2": -0.61, "asymmetry": 0.0, "Vzz_axis": "along c", "isotope": "45Sc", "quadrupole_coupling_size_MHz": 3.25, "highest_NQR_line_MHz": 0.697}, "Co1": {"Vzz_1e21_V_per_m2": -1.4, "asymmetry": 0.21, "isotope": "59Co", "quadrupole_coupling_size_MHz": 14.3, "highest_NQR_line_MHz": 3.04}, "Co2": {"Vzz_1e21_V_per_m2": -2.54, "asymmetry": 0.58, "isotope": "59Co", "quadrupole_coupling_size_MHz": 25.8, "highest_NQR_line_MHz": 5.33}, "Co3": {"Vzz_1e21_V_per_m2": -0.63, "asymmetry": 0.53, "isotope": "59Co", "quadrupole_coupling_size_MHz": 6.45, "highest_NQR_line_MHz": 1.34}, "Co4": {"Vzz_1e21_V_per_m2": -1.87, "asymmetry": 0.16, "isotope": "59Co", "quadrupole_coupling_size_MHz": 19.0, "highest_NQR_line_MHz": 4.06}, "P1": {"Vzz_1e21_V_per_m2": 5.02, "asymmetry": 0.0}, "P2": {"Vzz_1e21_V_per_m2": -2.06, "asymmetry": 0.61}, "P3": {"Vzz_1e21_V_per_m2": -1.08, "asymmetry": 0.58}}}, "ground_state": {"method": "r²SCAN", "program": "dft", "energy_above_hull_meV_per_atom": 1, "magnetic_order": "ferromagnetic"}, "notes_on_the_results": {"notes": ["At Co1, Co2, Co3, Co4, P1, P2 and P3, a coarser mesh of k-points may change the gradient by up to a quarter, or by 0.04 × 10²¹ V/m² where it is small."]}, "run_times": {"this_property": ["r²SCAN single point with electric field gradients, 2 runs (21 atoms, spin-polarised): 85 s (504 k-points) and 2.2 min (1,152 k-points) on 16 vCPUs (AMD EPYC)."]}}